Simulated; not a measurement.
{"formula": "Ca3MnP3", "space_group": "Imm2", "property": "plasma frequency and Fermi velocity", "method": {"name": "r²SCAN", "program": "The DFT code and BoltzTraP2 26.3.1", "known_error": "In our tests on 28 metals, its plasma frequencies missed the measured ones by 13% in the median and were mostly too high, most of all in the magnets Fe and FeSn, at 1.7 and 2.6 times the measured."}, "notes": ["BoltzTraP2 interpolated the bands from 560 irreducible k-points. The sums over the Fermi surface are at 300 K, without spin–orbit coupling. The plasma frequency is Drude's, unscreened. All electrons are taken to have one mean free path λ, which isn't calculated. Correlations that make electrons heavier are left out.", "These are the figures of the magnetic order that is given, and can change much with that order.", "The remaining notes are on the crystal's structure and ground state.", "r²SCAN can give a metal moments that are too large, or that the real one lacks, and can choose the wrong order."], "values": {"plasma_frequency_eV": 2.06, "rms_fermi_velocity_1e5_m_per_s": 3.88, "resistivity_times_mean_free_path_1e-16_ohm_m2": 46.8, "lowest_plasma_frequency_eV": 0.9, "highest_plasma_frequency_eV": 3.02, "resistivity_times_mean_free_path_along_best_axis_1e-16_ohm_m2": 23.1, "resistivity_times_mean_free_path_along_worst_axis_1e-16_ohm_m2": 196, "spin_polarisation_of_current_percent": 100}, "structure": {"cell": {"a": 4.204, "b": 12.749, "c": 6.049}, "sites": [["Ca", "2a", 0, 0, 0], ["Ca", "4d", 0, 0.3049, 0.1362], ["Mn", "2b", 0, 0.5, 0.8473], ["P", "2a", 0, 0, 0.5331], ["P", "4d", 0, 0.3488, 0.6211]], "relaxed_in": "r²SCAN", "starting_structure": "a calculated one from the Open Quantum Materials Database"}, "ground_state": {"method": "r²SCAN", "program": "dft", "energy_above_hull_meV_per_atom": 89, "magnetic_order": "ferromagnetic"}, "notes_on_the_results": {"notes": ["The plasma frequency is 3.02 eV along a, 1.68 along b and 0.90 along c, with a root mean square of 2.06.", "The resistivity times λ is 23.1 × 10⁻¹⁶ Ω m² along a, 63.5 along b and 196 along c, with a harmonic mean of 46.8.", "The mean plasma frequency is 2.06 eV for the majority spin and 0.00 eV for the minority spin, which add in squares. In these sums the two spins have 0.25 and 0.00 states per eV and atom. With one relaxation time, the current's spin polarisation is 100%, in favour of the majority spin."]}, "run_times": {"this_property": ["r²SCAN single point with band energies, 5 runs (7 atoms, 576 k-points, spin-polarised): from 18 s (bands at 93 k-points) to 29 s (bands at 320 k-points) on 16 vCPUs (AMD EPYC), summing to 2.0 min.", "BoltzTraP2, band interpolation and Boltzmann transport, 3 runs (7 atoms, 3 bands): from 3 s (93 irreducible k-points) to 4 s (560 irreducible k-points) on 4 vCPUs (AMD EPYC), summing to 10 s.", "Together these used 33 vCPU-minutes."]}}